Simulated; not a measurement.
{"formula": "Zr3InS", "space_group": "Cmcm", "property": "relaxed structure and formation energy", "method": {"name": "r²SCAN", "program": "dft", "known_error": "On compounds other than oxides and halides in our tests, it missed measured formation enthalpies by 0.06 eV per atom and volumes by 1.6% on average. Its competing phases and elements may have used any of our builds. Put on one zero, their energies agreed within 0.13 meV per atom in nine of ten, but about one magnetic run in fifty ended in another state."}, "notes": ["A learned potential took the relaxation's first steps, and DFT finished it. No distortion of lower symmetry was looked for, except any that an order of spins or orbitals brings, so the crystal may be unstable against one.", "The hull is built from a list of measured and predicted phases of these elements, in the same method. Most of those were relaxed by a learned potential and then loosely by DFT, which in a few left the potential's cell as it was.", "In our tests the cohesive energies of 22 transition metals missed by 0.4 eV per atom on average, and a compound carries its elements' errors in proportion.", "The states at the Fermi level are averaged over about 0.1 eV.", "A label such as Zr1 counts that element's sites, in the structure's order.", "Our list of phases has no other structure of this formula, so none was compared."], "values": {"formation_energy_eV_per_atom": -0.959, "energy_above_hull_meV_per_atom": 8, "cohesive_energy_eV_per_atom": 5.44, "band_gap_eV": 0.0, "states_at_fermi_level_per_eV_per_atom": 0.58, "unenhanced_sommerfeld_coefficient_mJ_per_K2_per_mol_of_atoms": 1.37, "density_g_per_cm3": 6.61, "volume_Å3_per_atom": 21.13, "magnetic_order": "none", "dimensions_of_bonding": 3, "is_polar": false, "nearest_neighbours_Å": {"Zr–S": 2.48, "Zr–In": 3.0}, "neighbours": {"Zr1": "2 S at 2.48 Å (155° apart), 3 In (2 at 3.00 and 1 at 3.67 Å) and 10 Zr (4 at 3.50 and 6 at 3.59 Å)", "Zr2": "2 S at 2.53 Å (91° apart), 3 In (2 at 3.02 and 1 at 3.12 Å) and 9 Zr at 3.31 to 3.59 Å", "In": "9 Zr (8 at 3.00 to 3.12 and 1 at 3.67 Å) and 2 In at 3.59 Å", "S": "6 Zr (2 at 2.48 and 4 at 2.53 Å) [SZr₆ octahedron]"}, "lowest_mixture_of_other_formulas": [{"formula": "Zr5In3S", "space_group": "P6_3/mcm", "share_of_atoms": 0.36, "formation_energy_eV_per_atom": -0.768, "structure_is_by_analogy": true}, {"formula": "Zr3In", "space_group": "Pm-3m", "share_of_atoms": 0.32, "formation_energy_eV_per_atom": -0.298, "structure_is_from": "the Materials Project"}, {"formula": "ZrS", "space_group": "P-6m2", "share_of_atoms": 0.32, "formation_energy_eV_per_atom": -1.859, "structure_is_by_analogy": true}], "energy_above_that_mixture_meV_per_atom": 8}, "structure": {"cell": {"a": 3.594, "b": 12.143, "c": 9.685}, "sites": [["Zr", "4c", 0, 0.0446, 0.25], ["Zr", "8f", 0, 0.3585, 0.0465], ["In", "4c", 0, 0.7425, 0.25], ["S", "4a", 0, 0, 0]], "relaxed_in": "r²SCAN", "before_relaxation": {"source": "a calculated one from the Alexandria database", "space_group": "Cmcm", "cell": {"a": 3.613, "b": 12.129, "c": 9.737}, "sites": [["Zr", "4c", 0, 0.0433, 0.25], ["Zr", "8f", 0, 0.3587, 0.0451], ["In", "4c", 0, 0.7432, 0.25], ["S", "4a", 0, 0, 0]]}}, "notes_on_the_results": {"notes": ["The formation energy is relative to ω-Zr (lower in r²SCAN than its usual form), tetragonal In and orthorhombic S₈.", "The relaxed crystal is itself among the listed phases, one from Alexandria.", "No lower state came from starting with parallel spins."]}, "run_times": {"relaxation_and_ground_state": ["The learned potential PET-MAD, first guess at the structure, which DFT may not use (10 atoms): 10 s on 4 vCPUs (Intel Xeon).", "r²SCAN single point, 5 runs (10 atoms): from 11 s (180 k-points, light settings) to 26 s (432 k-points) on 4 vCPUs (AMD EPYC), summing to 1.7 min.", "r²SCAN relaxation, 2 runs (10 atoms): 18 s (192 k-points, 8 steps) and 18 s (432 k-points, 5 steps) on 16 vCPUs (AMD EPYC).", "r²SCAN single point with band energies (10 atoms, 288 k-points, bands at 187 k-points): 16 s on 16 vCPUs (AMD EPYC).", "Together these used 21 vCPU-minutes."]}}